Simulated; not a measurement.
{"formula": "BaSi6N8", "space_group": "Imm2", "property": "point defect", "of": {"defect": "interstitial H"}, "method": {"name": "r²SCAN supercell at one k-point, searched from several starting structures in PBEsol, corrected for its size, and set against HSE06's band edges", "program": "VASP 6.6.1, with our DFT code for the band edges and the permittivity, and pydefect 0.10.1 for the correction", "known_error": "Hydrogen's levels were 0.07 eV from measured ones on average in eight semiconductors, though in wide gaps it came out deep where a shallow state is also seen; formation energies were 0.5 eV off for Schottky and Frenkel pairs, nearly all in halides, and a like calculation of neutral oxygen vacancies was 0.8 eV off."}, "notes": ["Charges from +1 to −1 were calculated, in a supercell of 90 atoms whose images lie 9.7 Å apart. There, at one mean-value k-point, away from Γ, VASP relaxed 13 defect structures with PBEsol, and then, with r²SCAN, the best at each charge that the defect held. A relaxation stops, often at its first step in the second functional, once it is predicted to gain under 4 meV more in the first or 8 meV in the second, and that gain is counted. One that runs out of steps may have up to 50 meV left. The size correction (after Kumagai and Oba) uses a static permittivity of 10.2 to 11.1 by axis.", "Only its likeliest places were calculated, so a lower one may have been missed. Only the nearest neighbours are listed, so longer bonds may be left out. HSE06 often makes so wide a gap too narrow, by a few tenths of an eV or, in the widest, by over 2 eV, so levels may lie further from one edge or both than is given, and one just inside the true gap may be missed. The edges' error also passes into the formation energies of charged states, and of those with a shallow or localised carrier.", "The remaining notes are on the crystal's structure and ground state.", "The gap in r²SCAN is typically 20 to 30% too narrow, by our tests."], "caution": "Some of these results are doubtful; see the notes after them.", "structure": {"cell": {"a": 7.938, "b": 9.356, "c": 4.841}, "sites": [["Ba", "2a", 0, 0, 0], ["Si", "4d", 0, 0.3715, 0.4835], ["Si", "8e", 0.2011, 0.3392, 0.9884], ["N", "4c", 0.2154, 0, 0.5445], ["N", "4d", 0, 0.3176, 0.1386], ["N", "8e", 0.1794, 0.2982, 0.6371]], "relaxed_in": "r²SCAN", "starting_structure": "a calculated one from the Materials Project"}, "values": {"host_band_gap_eV": 4.52, "stable_charges": [1, -1], "further_charges_may_be_stable": true, "transition_levels": [{"charges": "+1/-1", "above_valence_band_eV": 3.04, "below_conduction_band_eV": 1.47}], "formation_energy_with_fermi_level_at_valence_band_top_eV": {"+1": -1.46, "-1": 4.63}, "formation_energy_with_fermi_level_in_mid_gap_eV": 0.8, "growth_for_these_energies": {"favours_the_defect": "most", "chemical_potentials_from_elements_at_0_K_eV": {"H": -0.71}, "in_equilibrium_with": ["H₂ gas at 1000 K and 1 bar"]}}, "ground_state": {"method": "r²SCAN", "program": "our DFT code", "energy_above_hull_meV_per_atom": 0, "magnetic_order": "none"}, "notes_on_the_results": {"notes": ["Aligned by the mean electrostatic potential, HSE06's valence-band top lies 0.61 eV below r²SCAN's, and its conduction-band bottom 0.14 eV above r²SCAN's, whose gap is 3.77 eV with the supercell's settings. Unless it is said below, a deep level stays put while those edges move, so its depth changes by that edge's shift.", "The level (+1/−1) is where those two charges cross, but the charge 0 may be stable between them, since the search for a trapped electron found only one that has at most a quarter of its orbital on any one atom, and whose depth this method can't give. The charge of −1 may not be stable at all, since the state at a charge of 0 may lie lower.", "At a charge of +1, it has 1 N at 1.04 Å. At a charge of −1, it has 4 Si at 1.79 to 2.18 Å.", "These further numbers aren't settled. A state at a charge of 0 isn't counted, since a carrier might trap itself more deeply. If it is counted, then by r²SCAN's own states, at +1, 0 and −1, the metastable (+1/0) lies 0.60 eV below the conduction-band bottom. At a charge of 0 the search for a trapped electron found one that is bound by 0.68 eV, but only 12% of it lies on its leading atom. The distortion that traps the electron costs 0.75 eV, so that its light would peak at 3.09 eV.", "H₂ is taken as no richer than at 1000 K and 1 bar, and all else is at 0 K. With the Fermi level less than 1.46 eV above the valence-band top its energy is below zero, so it would form until it had pushed the Fermi level back."]}, "run_times": {"this_property": ["Our DFT code, r²SCAN single point (15 atoms, 45 k-points): 5 s on 4 vCPUs (AMD EPYC).", "Our DFT code, HSE06 single point with band energies (15 atoms, 32 k-points, bands at 2 k-points): 37 s on 16 vCPUs (AMD EPYC).", "Our DFT code, r²SCAN single point with band energies (15 atoms, 135 k-points, bands at 4 k-points): 9 s on 4 vCPUs (AMD EPYC).", "Our DFT code, r²SCAN DFPT Γ-point phonons, permittivity and Born charges with their ground state (15 atoms, 45 k-points, further k-points of its own for the field's response): 22 s on 16 vCPUs (AMD EPYC).", "pydefect, finite-size charge corrections, 16 runs: 2 to 4 s each on 4 vCPUs, summing to 44 s.", "Its runs, timed or not, include those on the perfect crystal, and any on an element, but not those behind its hull of competing phases."]}}